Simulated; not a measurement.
{"formula": "Sr4Ta3VO12", "space_group": "Im-3m", "property": "orbital make-up of the electronic states", "method": {"name": "r²SCAN+U (U = 1 eV on V), with Löwdin's projections of the states", "program": "our DFT code", "known_error": "In our tests on eleven compounds of Cr to Ni, VASP's U, which acts on other orbitals than our DFT code's, gave the d states 1 to 9 points more of the valence edge, in one made the lowest empty state another band's, and moved the d states' centre up by up to 0.4 eV and the anion's p down by up to 0.6 in the five where those were compared, while another choice of orbitals often changes a share by 10 to 60% of itself."}, "notes": ["Our DFT code projects the states on free atoms' orbitals, made orthogonal by Löwdin's method, and our own script averages over energy, so counts and shares are approximate.", "A shell's centre is the mean energy of the middle 80% of its filled states, over all its element's atoms, and its marks are the means around their 10% and 90% points. Its count includes its share of the bonds, so a formally empty shell has one too.", "What a shell has below the lowest energy that is counted, as in the 2s bands of N, O and F, is left out, so its count can be short.", "Energies are from the Fermi level, and states are counted down to −12 eV. A shell may have gaps between its marks, so its centre is a mean and needn't be a level. Weight in a distant band can pull a mark far out, and the centre too.", "The U lowers the filled states of the shell that it acts on and raises the empty ones, so these figures depend on its size.", "Densities of states are of both spins, and are converged to about 5%, except beside narrow peaks and in dips. Those at the Fermi level are averaged over about 0.1 eV, so beside a steep edge they take in its tail.", "The rest of the states lies in shells that aren't named, such as most elements' outer s, or in no orbital, as between the atoms. Most metals' empty p shells aren't projected on, so their neighbours' counts and shares take in part of that weight.", "The empty d shell of Sr is projected on for the shares, and not for the counts.", "The d shell of Sr is wide enough to take in part of the neighbours' states, so its weight at the Fermi level can be too high.", "These states are calculated without spin–orbit coupling, which would split Ta 5d.", "The remaining notes are on the crystal's structure and ground state.", "r²SCAN+U can choose the wrong magnetic order, or give one to a crystal that really has none."], "caution": "The crystal's structure or ground state is in some doubt; see the notes after the results.", "values": {"filled_shells": {"Ta 5d": {"electrons_per_atom": 2.6, "centre_eV": -7.09, "lower_mark_eV": -9.0, "upper_mark_eV": -1.3}, "V 3d": {"electrons_per_atom": 3.4, "centre_eV": -2.42, "lower_mark_eV": -6.9, "upper_mark_eV": -0.8}, "O 2p": {"electrons_per_atom": 5.1, "centre_eV": -6.3, "lower_mark_eV": -8.4, "upper_mark_eV": -4.6}}, "states_at_the_fermi_level_per_eV_per_atom": 0.13, "mean_states_per_eV_per_atom_in_ranges_from_the_fermi_level": {"−1.5 to 0 eV": 0.13, "−0.3 to 0 eV": 0.11, "0 to 0.3 eV": 0.17, "0 to 1.5 eV": 0.27}, "shares_at_the_fermi_level_percent": {"Ta 5d": 75, "O 2p": 15, "Sr 4d": 5, "V 3d": 3, "the rest": 2}, "states_at_the_fermi_level_per_eV_per_atom_of_its_element": {"Sr 4d": 0.031, "Ta 5d": 0.64, "V 3d": 0.087, "O 2p": 0.032}}, "structure": {"cell": {"a": 8.031}, "sites": [["Sr", "8c", 0.25, 0.25, 0.25], ["Ta", "6b", 0, 0.5, 0.5], ["V", "2a", 0, 0, 0], ["O", "12d", 0.25, 0, 0.5], ["O", "12e", 0.2564, 0, 0]], "relaxed_in": "r²SCAN+U (U = 1 eV on V)", "starting_structure": "a calculated one from the Alexandria database"}, "ground_state": {"method": "r²SCAN+U", "program": "our DFT code", "energy_above_hull_meV_per_atom": 35, "magnetic_order": "ferromagnetic"}, "notes_on_the_results": {"notes": ["Within 1.5 eV of the Fermi level the density of states, per eV and atom and averaged over about 0.1 eV, is highest (0.63) at +0.55 eV. It stays above half of that from +0.43 to +0.68 eV. Within 1.5 eV of the Fermi level it is lowest (0.021) at −0.60 eV.", "The remaining notes are on the crystal's structure and ground state.", "The electrons with a U may settle in several states, and this is the lowest that a search found in this cell.", "The crystal comes out as a metal with its U, which suits insulators: a U favours moments, and an order of charges or orbitals that would open a gap can be missed."]}, "run_times": {"this_property": ["Our DFT code, r²SCAN+U single point with density of states, 2 runs (20 atoms, 6×6×6 k-mesh, 12×12×12 k-mesh for the density of states, spin-polarised): 62 to 67 s each on 16 vCPUs (AMD EPYC).", "Of these, the runs added for the analysis of the shells (methods run: r²SCAN+U) used 17 vCPU-minutes.", "Of these, the runs added for the analysis of the Fermi level (methods run: r²SCAN+U) used 18 vCPU-minutes.", "A calculation may also rest on runs that weren't added for it."]}}